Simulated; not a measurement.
{"formula": "In3GaO6", "space_group": "Ia-3", "property": "a calculation that gave no result", "of": {"calculation": "band gap's change with temperature"}, "method": {"name": "the non-adiabatic theory of Allen, Heine and Cardona, with r²SCAN's electrons and harmonic phonons from displaced atoms in a supercell", "program": "VASP 6.6.1, and our DFT code for the ground state and the response to a field"}, "notes": ["The remaining notes are on the crystal's structure and ground state.", "The gap of an oxide of Zn, Cd, In or tetravalent Sn in r²SCAN is often half the real one."], "caution": "The crystal's structure or ground state is in some doubt; see the notes after the results.", "structure": {"cell": {"a": 9.935}, "sites": [["In", "24d", 0.2864, 0, 0.25], ["Ga", "8a", 0, 0, 0], ["O", "48e", 0.0868, 0.1331, 0.6291]], "relaxed_in": "r²SCAN", "starting_structure": "an ordered model of a disordered alloy, made by putting other elements into a structure from the Materials Project or the Crystallography Open Database and relaxing it with the learned potential PET-OMat"}, "ground_state": {"method": "r²SCAN", "program": "our DFT code", "energy_above_hull_meV_per_atom": 39, "magnetic_order": "none"}, "notes_on_the_results": {"notes": ["It was stopped before it finished.", "The remaining notes are on the crystal's structure and ground state.", "Another structure of this formula, one from Alexandria in space group R-3, lies 19 meV per atom below the crystal."]}, "run_times": {"this_calculation": ["Our DFT code, r²SCAN single point (40 atoms, 32 k-points): 18 s on 4 vCPUs (AMD EPYC).", "Our DFT code, r²SCAN DFPT permittivity and Born charges with their ground state (40 atoms, 32 k-points, further k-points of its own for the field's response): 74 s on 16 vCPUs (AMD EPYC)."]}}